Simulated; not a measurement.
{"formula": "CuCdAlTe3", "space_group": "Cm", "property": "infrared spectrum", "method": {"name": "r²SCAN+rVV10, from the harmonic vibrations at Γ and the Born charges, with the response to a field in r²SCAN", "program": "dft", "known_error": "In our tests of r²SCAN on 200 measured infrared and Raman lines of 41 crystals, half of the frequencies were within 1.6% and nine in ten within 7%, soft ones worst, but no intensity was compared with a measurement."}, "notes": ["By symmetry, the optical modes are 10A′ + 5A″, seen in both Raman and infrared spectra.", "Only a few kinds of bond are examined in naming a mode's motion, so it may also stretch others.", "The lines are at their harmonic, transverse frequencies. Stability away from Γ wasn't calculated. Intensities are areas, averaged over directions and for a mole of the formula as it's written. A relative one has the largest as 100. Brackets give the direction of the field that is absorbed. Only the main shares of the kinetic energy are given.", "The values leave out spin–orbit coupling.", "The remaining notes are on the crystal's structure and ground state.", "r²SCAN+rVV10 puts Cu's and Ag's filled d levels too high, so such a compound's gap is typically 0.6 to 1.1 eV too narrow, and can close."], "caution": "Some of these results are doubtful; see the notes after them.", "values": {"infrared_active_lines": 15, "strongest_line_cm-1": 253, "its_intensity_km_per_mol": 292, "total_intensity_km_per_mol": 1018, "highest_polar_longitudinal_frequency_cm-1": 341, "lines": [{"frequency_cm-1": 40, "symmetry": "A″ (∥ b)", "relative_intensity": 0, "raman_active": true, "kinetic_energy": "Te 50%, Cd 32%, Cu 18%"}, {"frequency_cm-1": 60, "symmetry": "A″ (∥ b)", "relative_intensity": 0, "raman_active": true, "kinetic_energy": "Te 72%"}, {"frequency_cm-1": 68, "symmetry": "A′ (⊥ b)", "relative_intensity": 1, "raman_active": true, "kinetic_energy": "Te 42%, Cd 36%, Cu 18%"}, {"frequency_cm-1": 74, "symmetry": "A′ (⊥ b)", "relative_intensity": 1, "raman_active": true, "kinetic_energy": "Te 49%, Cd 25%, Cu 21%"}, {"frequency_cm-1": 118, "symmetry": "A′ (⊥ b)", "relative_intensity": 3, "raman_active": true, "kinetic_energy": "Te 84%"}, {"frequency_cm-1": 131, "symmetry": "A′ (⊥ b)", "relative_intensity": 11, "raman_active": true, "kinetic_energy": "Cu 36%, Te 36%, Cd 26%"}, {"frequency_cm-1": 141, "symmetry": "A′ (⊥ b)", "relative_intensity": 6, "raman_active": true, "kinetic_energy": "Te 54%, Cu 29%, Cd 15%"}, {"frequency_cm-1": 144, "symmetry": "A″ (∥ b)", "relative_intensity": 19, "raman_active": true, "kinetic_energy": "Te 57%, Cd 43%"}, {"frequency_cm-1": 145, "symmetry": "A′ (⊥ b)", "relative_intensity": 10, "raman_active": true, "kinetic_energy": "Te 71%, Cu 16%"}, {"frequency_cm-1": 156, "symmetry": "A′ (⊥ b)", "relative_intensity": 10, "raman_active": true, "kinetic_energy": "Te 55%, Cu 29%", "motion": "stretches Cu–Te"}, {"frequency_cm-1": 164, "symmetry": "A′ (⊥ b)", "relative_intensity": 22, "raman_active": true, "kinetic_energy": "Te 56%, Cd 25%, Cu 19%", "motion": "stretches Cu–Te"}, {"frequency_cm-1": 184, "symmetry": "A″ (∥ b)", "relative_intensity": 5, "raman_active": true, "kinetic_energy": "Cu 61%, Te 39%", "motion": "stretches Cu–Te"}, {"frequency_cm-1": 253, "symmetry": "A″ (∥ b)", "relative_intensity": 100, "raman_active": true, "kinetic_energy": "Al 83%, Te 17%", "motion": "stretches Al–Te"}, {"frequency_cm-1": 314, "symmetry": "A′ (⊥ b)", "relative_intensity": 78, "raman_active": true, "kinetic_energy": "Al 89%", "motion": "stretches Al–Te"}, {"frequency_cm-1": 328, "symmetry": "A′ (⊥ b)", "relative_intensity": 83, "raman_active": true, "kinetic_energy": "Al 88%", "motion": "stretches Al–Te"}]}, "structure": {"cell": {"a": 14.451, "b": 4.342, "c": 6.21, "beta": 115.33}, "sites": [["Cu", "2a", 0, 0, 0], ["Cd", "2a", 0.3326, 0, 0.3168], ["Al", "2a", 0.6598, 0, 0.6341], ["Te", "2a", 0.1513, 0, 0.8802], ["Te", "2a", 0.5046, 0, 0.2199], ["Te", "2a", 0.8347, 0, 0.606]], "relaxed_in": "r²SCAN+rVV10", "starting_structure": "a calculated one, made by putting other elements into a structure from the Materials Project or the Crystallography Open Database and relaxing it with the learned potential PET-OMat"}, "ground_state": {"method": "r²SCAN+rVV10", "program": "dft", "energy_above_hull_meV_per_atom": 16, "magnetic_order": "none"}, "notes_on_the_results": {"notes": ["The second strongest line, at 328 cm⁻¹, is 83% as strong as the strongest, so a small error could make them change places.", "The Born charges, as means over directions and each element's atoms, are 0.83 for Cu, 2.19 for Cd, 2.39 for Al and −1.80 for Te. A line's dipole needn't follow from the mean Born charges, since their principal values run from −2.44 to −1.17 for Te."]}, "run_times": {"this_property": ["r²SCAN+rVV10 finite-difference Γ-point phonons with their ground state (6 atoms, 135 k-points): 48 s on 16 vCPUs (AMD EPYC).", "r²SCAN DFPT permittivity and Born charges with their ground state (6 atoms, 135 k-points, further k-points of its own for the field's response): 32 s on 16 vCPUs (AMD EPYC).", "Together these used 21 vCPU-minutes."]}}